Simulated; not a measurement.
{"formula": "MnAu4Al2", "space_group": "I4/mmm", "property": "Mössbauer parameters", "of": {"nucleus": "197Au"}, "method": {"name": "r²SCAN", "program": "dft", "known_error": "Those of linear gold(I) were 11 to 38% too small, and those of square-planar gold(III) up to 1.9 mm/s off, most of all where the measured one is near zero. These runs use the DFT code's usual PAW data, as the ground state did."}, "notes": ["The hyperfine field rests on the calculated magnetic order, leaves out its orbital and dipolar parts, which can be as large, and isn't given as a value. It has hardly been tested at this nucleus, and may be several times off.", "Spin–orbit coupling is left out, which can move the gradients at and beside Au. In our tests it moved some heavy elements' by next to nothing, and Bi's in Bi₂Se₃ by over half.", "The gradients are those of the magnetic state, whose order, uneven filling of the orbitals or slight distortion can give a site a gradient or an asymmetry that the structure's symmetry forbids.", "The line was fitted to shifts from −1.47 to +2.45 mm/s, so one outside that range may be further off.", "The remaining notes are on the crystal's structure and ground state.", "r²SCAN can give a metal moments that are too large, or that the real one lacks, and can choose the wrong order."], "structure": {"cell": {"a": 6.269, "c": 6.197}, "sites": [["Mn", "2a", 0, 0, 0], ["Au", "8f", 0.25, 0.25, 0.25], ["Al", "4c", 0, 0.5, 0]], "relaxed_in": "r²SCAN", "starting_structure": "a calculated one from the Alexandria database"}, "values": {"sites": {"Au": {"isomer_shift_mm_per_s": null, "quadrupole_splitting_mm_per_s": 1.1, "Vzz_1e21_V_per_m2": 10.3, "asymmetry": 0.24, "Vzz_axis": "at 68° to its shortest bond (to Mn)", "contact_hyperfine_field_T": null}}}, "ground_state": {"method": "r²SCAN", "program": "dft", "energy_above_hull_meV_per_atom": 51, "magnetic_order": "antiferromagnetic"}, "notes_on_the_results": {"notes": ["The parameters are for atoms at rest. Velocities are for the γ ray of 77.3 keV. The splitting has the sign of eQVzz, for the ground level's tabulated quadrupole moment Q of +547 mb (Stone, IAEA, INDC(NDS)-0833, 2021).", "At Au the isomer shift comes out as +3.49 mm/s.", "At Au, a coarser mesh of k-points changes the quadrupole splitting by 0.06 mm/s.", "At Au the calculation gives a contact hyperfine field of zero.", "By Löwdin's projections in the DFT code, Au's d orbitals hold 9.66 electrons, and dxy + dx²−y² − (dxz + dyz)/2 − dz² is −0.09, with z along the axis of Vzz. These counts move charge from anions to cations, so they compare only between sites with like neighbours, and to about 0.03 electron. A positive imbalance makes Vzz more positive, but uneven p orbitals, which aren't counted, often outweigh it.", "The isomer shift is against a source in Pt, from the density at the nucleus by a straight line that is fitted to the measured shifts of 12 sites. It misses those by nearly a fifth of their range, so the shift isn't given as a value."]}, "run_times": {"this_property": ["r²SCAN single point with electric field gradients (14 atoms, 700 k-points, spin-polarised): 2.1 min on 4 vCPUs (Intel Xeon).", "r²SCAN single point with electric field gradients on a coarser k-mesh as a check (14 atoms, 360 k-points, spin-polarised): 93 s on 4 vCPUs (Intel Xeon).", "r²SCAN single point (14 atoms, 360 k-points, spin-polarised): 25 s on 16 vCPUs (AMD EPYC).", "Together these used 21 vCPU-minutes."]}}